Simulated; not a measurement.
{"formula": "LaY5Cu4", "space_group": "P4/mmm", "property": "Bader charges", "method": {"name": "r²SCAN, with Bader's analysis of the density", "program": "our DFT code", "known_error": "In our tests on over 100 crystals, our DFT code's and VASP's mean charges of an element differed by 0.01 e in the median, and by about 0.3 e at most, in perchlorates, where our DFT code's match a calculation with all the electrons."}, "notes": ["Sites are numbered by element in the order of the structure's list, and are given only where an element's atoms differ by 0.05 e or more.", "A Bader charge is not an oxidation state: in a salt it's usually smaller, and in an alloy it also counts how the atoms share the space.", "Our own script averages the atoms' charges, and gives any maximum of the density on a bond between two like atoms of a non-metal or metalloid to those atoms.", "Electrons between the atoms, as in an electride, count as an atom's unless the density has a maximum there."], "values": {"mean_charges_e": {"La": -0.24, "Y": 1.34, "Cu": -1.62}, "charges_of_unlike_sites_e": {"Y1": 1.5, "Y2": 1.08, "Y3": 1.52, "Cu1": -1.71, "Cu2": -1.53}, "mean_basin_volumes_Å3": {"La": 39.1, "Y": 18.9, "Cu": 25.9}}, "structure": {"cell": {"a": 3.48, "c": 19.586}, "sites": [["La", "1a", 0, 0, 0], ["Y", "1d", 0.5, 0.5, 0.5], ["Y", "2h", 0.5, 0.5, 0.1499], ["Y", "2h", 0.5, 0.5, 0.3239], ["Cu", "2g", 0, 0, 0.2338], ["Cu", "2g", 0, 0, 0.4127]], "relaxed_in": "r²SCAN", "starting_structure": "a calculated one from the Alexandria database"}, "ground_state": {"method": "r²SCAN", "program": "our DFT code", "energy_above_hull_meV_per_atom": 31, "magnetic_order": "none"}, "run_times": {"this_property": ["Our DFT code, r²SCAN single point with Bader charges (10 atoms, 392 k-points): 43 s on 4 vCPUs (AMD EPYC)."]}}